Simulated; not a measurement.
{"formula": "Rb2CaPaS4", "space_group": "P2/m", "property": "magnetic ground state among collinear orders", "method": {"name": "r²SCAN+rVV10", "program": "dft", "known_error": "On compounds of Ce, Yb and the actinides in our tests, it told rightly whether a magnet has a net moment or is an antiferromagnet in 29 of 41, and gave moments to 30 of 43 that have no magnetic order. Its competing phases and elements may have used any of our builds. Put on one zero, their energies agreed within 0.13 meV per atom in nine of ten, but about one magnetic run in fifty ended in another state."}, "notes": ["The moments are spins alone, and a site's is that within a sphere whose radius is about 0.4 of its atom's shortest bond.", "The values with spin–orbit coupling rest on a further run, with no atom moved and the spins started along c. All the others leave it out.", "Few compounds of Pa have been made, so a missing competing phase is likelier than usual.", "A partly filled 5f shell has several states in r²SCAN, and a calculation can end in one that is up to 0.1 eV per atom above the lowest, with another gap and another ranking of the magnetic orders.", "The moments on protactinium are the spins alone, without the orbital moment, which opposes the spin and is usually as large or larger. The real moments on protactinium, and their order, may be quite different, or they may vanish.", "The fillings of the 5f orbitals in these states weren't compared, so some of the difference between them may not be a coupling of the spins.", "r²SCAN puts the filled 5f levels of protactinium too high and the empty ones too low, so the real gap may be much wider than r²SCAN's.", "With spin–orbit coupling a gap in r²SCAN+rVV10 is usually too narrow, so it needn't be nearer the real one than the gap without."], "caution": "Some of these results are doubtful; see the notes after them.", "structure": {"cell": {"a": 7.124, "b": 4.167, "c": 7.953, "beta": 107.51}, "sites": [["Rb", "1a", 0, 0, 0], ["Rb", "1e", 0.5, 0.5, 0], ["Ca", "1f", 0, 0.5, 0.5], ["Pa", "1g", 0.5, 0, 0.5], ["S", "2m", 0.2456, 0, 0.6945], ["S", "2n", 0.2777, 0.5, 0.304]], "relaxed_in": "r²SCAN+rVV10", "starting_structure": "a calculated one from the Alexandria database"}, "values": {"magnetic_order": "antiferromagnetic", "kind_of_order_is_decided_in_this_method": true, "net_moment_μB_per_formula_unit": 0.0, "site_moments_μB": {"Pa": [0.92, -0.92]}, "with_spin_orbit": {"sizes_of_spin_moments_μB": {"Pa": 0.84}}, "without_it_on_the_same_k_points": {"sizes_of_spin_moments_μB": {"Pa": 0.92}}, "list_of_orders": [{"order": "spins opposed in all of the Pa–Pa pairs at 4.09 Å, none at 7.13 Å and half at 7.97 Å", "energy_meV_per_magnetic_atom": -97}, {"order": "the ground state's order (spins opposed in all of the Pa–Pa pairs at 4.09 Å, none at 7.13 Å and none at 7.97 Å)", "energy_meV_per_magnetic_atom": -97}, {"order": "spins opposed in all of the Pa–Pa pairs at 4.09 Å, none at 7.13 Å and all at 7.97 Å", "energy_meV_per_magnetic_atom": -97}, {"order": "spins opposed in all of the Pa–Pa pairs at 4.09 Å, half at 7.13 Å and none at 7.97 Å", "energy_meV_per_magnetic_atom": -97}, {"order": "parallel spins", "energy_meV_per_magnetic_atom": 0}]}, "ground_state": {"method": "r²SCAN+rVV10", "program": "dft", "energy_above_hull_meV_per_atom": 0}, "notes_on_the_results": {"notes": ["By their coarse meshes of k-points, the list's energies can be several meV off.", "Spins are opposed in all of the Pa–Pa pairs at 4.17 Å. The spins form alternating (010) layers, 4.2 Å apart.", "This is the lowest state found from 12 collinear starts. The list's distances and energies, per Pa, are from rougher runs with fewer k-points, on the structure relaxed from parallel spins. With the two compared states relaxed and with the full k-points, this state lies 116 meV per Pa below parallel spins. The list leaves out further states, from −97 up. In the list, the state at 0 is a metal."]}}